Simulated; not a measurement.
{"formula": "Ge2Ta2O7", "space_group": "Cmc2_1", "property": "Seebeck coefficient against doping and temperature", "of": {"carriers": "holes"}, "method": {"name": "Boltzmann equation at a constant relaxation time, on HSE06's bands with spin–orbit coupling, as our own script fitted them to its levels and r²SCAN's", "program": "The DFT code and BoltzTraP2 26.3.1", "known_error": "In our only tests with gaps over 1 eV in r²SCAN, on three oxides and TiCoSb, whose gaps reach 2.2 eV, it fell short of all 14 measured coefficients, typically by a third. Our checks add no k-points between the lines that a note describes, so a value can occasionally be off by several times what they show, above all where many bands cross near an edge, as in a supercell."}, "notes": ["Each mass is that of one parabolic band with as many holes and the same conductivity or Seebeck coefficient.", "The values without an axis are for grains of all orientations side by side.", "While one sign of carrier conducts, the coefficient depends on how the relaxation time changes with energy, and not on its length. The second set of values has scattering in proportion to the density of states, which in doped crystals missed measurements by more, nearly always falling short, and sometimes had the wrong sign.", "Doping only moves the Fermi level in the static crystal's bands, which is crude at 10²¹ per cm³. Phonon drag and polarons are left out, and whether the crystal can be so doped or so heated isn't calculated.", "The remaining notes are on the crystal's structure and ground state.", "The gap in r²SCAN is typically 20 to 30% too narrow, by our tests."], "caution": "Some of these results are doubtful; see the notes after them.", "values": {"net_doping_per_cm3": [1e+18, 1e+19, 1e+20, 1e+21], "seebeck_coefficient_microvolt_per_K": {"300 K": [596, 397, 201, 61], "600 K": [679, 481, 285, 124], "900 K": [740, 541, 345, 167]}, "seebeck_coefficient_with_scattering_by_density_of_states_microvolt_per_K": {"300 K": [581, 383, 185, -4], "600 K": [636, 437, 238, 54], "900 K": [680, 482, 284, 100]}, "seebeck_coefficient_by_axis_microvolt_per_K": {"a": {"300 K": [599, 401, 205, 70], "600 K": [686, 488, 293, 128], "900 K": [740, 541, 345, 160]}, "b": {"300 K": [597, 399, 206, 99], "600 K": [713, 515, 322, 162], "900 K": [775, 577, 380, 194]}, "c": {"300 K": [585, 387, 188, -6], "600 K": [643, 445, 247, 84], "900 K": [725, 527, 333, 187]}}, "conductivity_over_relaxation_time_1e18_per_ohm_m_s": {"300 K": [0.013, 0.13, 1.2, 9.3], "600 K": [0.011, 0.11, 1.0, 8.5], "900 K": [0.0089, 0.089, 0.88, 7.6]}, "conductivity_over_relaxation_time_by_axis_1e18_per_ohm_m_s": {"a": {"300 K": [0.026, 0.26, 2.6, 22], "600 K": [0.023, 0.23, 2.3, 20], "900 K": [0.02, 0.2, 2.0, 17]}, "b": {"300 K": [0.0021, 0.02, 0.2, 2.0], "600 K": [0.002, 0.02, 0.2, 2.1], "900 K": [0.002, 0.02, 0.2, 2.0]}, "c": {"300 K": [0.0094, 0.094, 0.91, 4.2], "600 K": [0.0066, 0.066, 0.63, 3.6], "900 K": [0.0048, 0.048, 0.46, 3.5]}}, "fermi_level_below_the_valence_band_top_eV": {"300 K": [-0.12, -0.06, 0.0, 0.14], "600 K": [-0.3, -0.18, -0.05, 0.12], "900 K": [-0.5, -0.32, -0.13, 0.08]}, "conductivity_mass_in_electron_masses": {"300 K": [2.2, 2.2, 2.3, 3.0], "600 K": [2.6, 2.6, 2.7, 3.3], "900 K": [3.2, 3.2, 3.2, 3.7]}, "seebeck_mass_in_electron_masses": {"300 K": [2.2, 2.2, 2.1, 2.1], "600 K": [2.1, 2.1, 2.1, 2.4], "900 K": [2.2, 2.2, 2.3, 2.4]}, "highest_power_factor_over_relaxation_time_1e10_W_per_m_K2_s": {"300 K": 5.1, "600 K": 13, "900 K": 21}, "doping_at_that_power_factor_per_cm3": {"300 K": 1e+20, "600 K": 1e+21, "900 K": 1e+21}, "seebeck_coefficient_at_that_power_factor_microvolt_per_K": {"300 K": 170, "600 K": 124, "900 K": 167}, "gap_of_these_bands_eV": 2.95}, "structure": {"cell": {"a": 3.907, "b": 26.117, "c": 5.691}, "sites": [["Ge", "4a", 0, 0.0672, 0], ["Ge", "4a", 0, 0.2116, 0.3516], ["Ta", "4a", 0, 0.3374, 0.4053], ["Ta", "4a", 0, 0.4449, 0.9353], ["O", "4a", 0, 0.0577, 0.3508], ["O", "4a", 0, 0.1495, 0.9347], ["O", "4a", 0, 0.2768, 0.2201], ["O", "4a", 0, 0.2981, 0.6849], ["O", "4a", 0, 0.3863, 0.1219], ["O", "4a", 0, 0.4059, 0.603], ["O", "4a", 0, 0.494, 0.1676]], "relaxed_in": "r²SCAN", "starting_structure": "a calculated one from the Alexandria database"}, "ground_state": {"method": "r²SCAN", "program": "dft", "energy_above_hull_meV_per_atom": 160, "magnetic_order": "none"}, "notes_on_the_results": {"notes": ["The bands are r²SCAN's, corrected by a fit to HSE06's own levels at 36 k-points. Near the edges the fit misses a point that is left out of it by about 5 meV, on average.", "The bands have a gap of 2.95 eV, against a gap of 2.25 eV in r²SCAN with spin–orbit coupling.", "The sums count the calculated bands' states within 1.2 eV of the band edges, with BoltzTraP2's limit on the Fermi function's argument (fd._FD_XMAX) set to 60. For the second set, our script finds the mean squared velocity at each energy in bins of 0.005 meV, on up to eight randomly shifted k-meshes.", "BoltzTraP2 interpolated the bands from 589 k-points that symmetry leaves distinct, and misses further points near the edges by about 1 meV. The crystal's lattice planes lie up to 13.1 Å apart, so each k-point near a band edge was put on a line of 16 across the zone, at right angles to those planes. As a check, the sums were repeated with lines of half as many, and with a Fourier series that is smoother from one line to the next, each time with other random shifts. That changes the given tables of Seebeck coefficients and conductivities by 3% or less, with a coefficient's size taken as at least 86 μV/K and at most 500.", "The highest power factor is sought among the dopings of 10¹⁷ to 10²¹ per cm³ that give the coefficient the carriers' own sign, and leave the Fermi level within 0.5 eV of the gap. At 600 and 900 K it is still rising at one of those limits."]}, "run_times": {"this_property": ["r²SCAN+SOC single point with band energies, 5 runs (22 atoms, 40 k-points): from 26 s (bands at 18 k-points) to 87 s (bands at 56 k-points) on 16 vCPUs, summing to 4.6 min.", "Gaussian-process model of a hybrid's correction to the bands, 3 runs: 1 to 2 s each on 4 vCPUs (AMD EPYC), summing to 5 s.", "HSE06+SOC single point with band energies, 4 runs (22 atoms, 15 k-points, light settings): from 70 s (bands at 6 k-points) to 4.7 min (bands at 9 k-points) on 32 vCPUs, summing to 12 min.", "r²SCAN+SOC single point with band energies, 6 runs (22 atoms, 40 k-points): from 87 s (bands at 78 k-points) to 4.6 min (bands at 77 k-points) on 16 vCPUs (Intel Xeon), summing to 19 min.", "BoltzTraP2, band interpolation and Boltzmann transport, 3 runs (22 atoms, 16 bands): from 26 s (323 irreducible k-points) to 50 s (589 irreducible k-points) on 4 vCPUs (AMD EPYC), summing to 1.8 min.", "Together these used 13 vCPU-hours."]}}